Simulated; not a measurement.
{"formula": "SrLaIrO6", "space_group": "P-31c", "property": "magnetic ground state among collinear orders", "method": {"name": "r²SCAN", "program": "dft", "known_error": "On oxides and halides that come out as metals without a U in our tests, it told rightly whether a magnet has a net moment or is an antiferromagnet in 25 of 44, and gave moments to 32 of 38 that have no magnetic order. Its competing phases and elements may have used any of our builds. Put on one zero, their energies agreed within 0.13 meV per atom in nine of ten, but about one magnetic run in fifty ended in another state."}, "notes": ["The moments are spins alone, and a site's is that within a sphere whose radius is about 0.4 of its atom's shortest bond. That holds only a third to three quarters of a 4d or 5d ion's spin.", "The values with spin–orbit coupling rest on a further run, with no atom moved and the spins started along c. All the others leave it out.", "The polarisation is averaged over about 0.1 eV.", "Without a U, r²SCAN can turn an insulating oxide or halide with moments into a metal.", "The magnetic orders were compared without spin–orbit coupling, which is strong on Ir, and can change which is lowest.", "r²SCAN can give a metal moments that are too large, or that the real one lacks, and can choose the wrong order."], "caution": "Some of these results are doubtful; see the notes after them.", "structure": {"cell": {"a": 5.804, "c": 9.587}, "sites": [["Sr", "2b", 0, 0, 0], ["La", "2c", "1/3", "2/3", 0.25], ["Ir", "2d", "2/3", "1/3", 0.25], ["O", "12i", 0.0625, 0.3958, 0.6387]], "relaxed_in": "r²SCAN", "starting_structure": "a calculated one from the Alexandria database"}, "values": {"magnetic_order": "ferromagnetic", "kind_of_order_is_decided_in_this_method": true, "net_moment_μB_per_formula_unit": 2.0, "magnetisation_T": 0.17, "site_moments_μB": {"Ir": 0.77, "O": 0.12}, "spin_polarisation_at_fermi_level_percent": 100, "whole_band_gap_of_the_insulating_spin_eV": 0.84, "with_spin_orbit": {"sizes_of_spin_moments_μB": {"Ir": 0.7}, "net_spin_moment_μB_per_formula_unit": 1.84}, "without_it_on_the_same_k_points": {"sizes_of_spin_moments_μB": {"Ir": 0.77}, "net_spin_moment_μB_per_formula_unit": 2.0}, "list_of_orders": [{"order": "parallel spins", "energy_meV_per_magnetic_atom": 0}, {"order": "spins opposed in none of the Ir–Ir pairs at 5.80 Å and half at 5.85 Å", "energy_meV_per_magnetic_atom": 12.7}, {"order": "spins opposed in 2/3 of the Ir–Ir pairs at 5.80 Å and 1/3 at 5.85 Å", "energy_meV_per_magnetic_atom": 24}, {"order": "spins opposed in 2/3 of the Ir–Ir pairs at 5.80 Å and half at 5.85 Å", "energy_meV_per_magnetic_atom": 34}]}, "ground_state": {"method": "r²SCAN", "program": "dft", "energy_above_hull_meV_per_atom": 125}, "notes_on_the_results": {"notes": ["By their coarse meshes of k-points, the list's energies can be several meV off.", "This is the lowest state found from nine collinear starts. The list's distances and energies, per Ir, are from rougher runs with fewer k-points, on the structure relaxed from parallel spins. With the full k-points, and relaxed only where that promised a gain, the best other state lies 13.3 meV per Ir higher. The list leaves out further states, from +38 up.", "It is a half-metal, with its gap in the minority spin."]}}